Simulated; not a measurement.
{"formula": "Sc4Pt3Ga", "space_group": "R-3m", "property": "plasma frequency and Fermi velocity", "method": {"name": "r²SCAN", "program": "The DFT code and BoltzTraP2 26.3.1", "known_error": "In our tests on 28 metals, its plasma frequencies missed the measured ones by 13% in the median and were mostly too high, most of all in the magnets Fe and FeSn, at 1.7 and 2.6 times the measured."}, "notes": ["BoltzTraP2 interpolated the bands from 1030 irreducible k-points. The sums over the Fermi surface are at 300 K, without spin–orbit coupling. The plasma frequency is Drude's, unscreened. All electrons are taken to have one mean free path λ, which isn't calculated. Correlations that make electrons heavier are left out."], "values": {"plasma_frequency_eV": 4.5, "rms_fermi_velocity_1e5_m_per_s": 5.27, "resistivity_times_mean_free_path_1e-16_ohm_m2": 13.4, "lowest_plasma_frequency_eV": 3.71, "highest_plasma_frequency_eV": 4.85, "resistivity_times_mean_free_path_along_best_axis_1e-16_ohm_m2": 11.8, "resistivity_times_mean_free_path_along_worst_axis_1e-16_ohm_m2": 18.6}, "structure": {"cell": {"a": 4.662, "c": 22.96}, "sites": [["Sc", "6c", 0, 0, 0.1216], ["Sc", "6c", 0, 0, 0.3726], ["Pt", "3a", 0, 0, 0], ["Pt", "6c", 0, 0, 0.2423], ["Ga", "3b", 0, 0, 0.5]], "relaxed_in": "r²SCAN", "starting_structure": "a calculated one from the Alexandria database"}, "ground_state": {"method": "r²SCAN", "program": "dft", "energy_above_hull_meV_per_atom": 28, "magnetic_order": "none"}, "notes_on_the_results": {"notes": ["The plasma frequency is 4.85 eV in the ab plane and 3.71 along c, with a root mean square of 4.50. On their own k-mesh, these sums have 0.50 states per eV and atom at the Fermi level.", "The resistivity times λ is 11.8 × 10⁻¹⁶ Ω m² in the ab plane and 18.6 along c, with a harmonic mean of 13.4."]}, "run_times": {"this_property": ["r²SCAN single point with band energies, 2 runs (8 atoms, 338 k-points): 13 s (bands at 58 k-points) and 20 s (bands at 144 k-points) on 4 vCPUs (AMD EPYC).", "r²SCAN single point with band energies, 5 runs (8 atoms, 338 k-points): from 14 s (bands at 320 k-points) to 24 s (bands at 1,030 k-points) on 16 vCPUs (AMD EPYC), summing to 86 s.", "BoltzTraP2, band interpolation and Boltzmann transport, 4 runs (8 atoms, 5 bands): from 4 s (58 irreducible k-points) to 9 s (1,030 irreducible k-points) on 4 vCPUs (AMD EPYC), summing to 26 s.", "Together these used 27 vCPU-minutes."]}}